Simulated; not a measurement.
{"material": "amorphous SiO₂/largely crystalline HfO₂ with an oxide layer of 75% Ti and 25% Be", "family": "dipole layers between amorphous silica and largely crystalline hafnia", "design": {"dopant": "Ti", "codopant": "Be", "share": 25}, "added_cations_1e14_per_cm2": {"Be": 1.81, "Ti": 5.44}, "method": "Learned potentials made this structure. NEP89 quenched the two films, and PET-MAD relaxed them, and then, with every mass set to 25 u, melted the middle of the stack at 5000 K, held it at 3200 K for 4.5 ps, cooled it to 1400 K in 9 ps and then to 100 K, and relaxed it. r²SCAN at 500 eV (PAW, Γ point, dipole correction) then relaxed it for up to 12 steps, towards 0.12 eV/Å. Atoms tagged 0 stayed where the potentials put them, and those tagged 2 moved as one body. The undoped stacks' and crystalline oxides' values were calculated beforehand in the DFT code, with the same PAW files. A threshold shift is the vacuum step of a blank, which is the same stack with a layer of HfO₂, less this stack's.", "check_against_measurements": "This method missed its check: for six elements, differences between mean shifts were 0.32 V off, where 0.25 was allowed and predicting no change gives 0.44. That supports a large change's direction, and not its size. The other quantities are unchecked. No measured shift was compared for Be. Measured with Ti alone, in other stacks: about +0.25 V for 1 nm of its oxide (Maeng et al., Applied Physics Letters 96, 082905, 2010).", "limits": "There is no silicon channel, gate metal or fixed charge, and the layer was put at the interface by hand. The potentials have no explicit long-range electrostatics. PET-MAD's energies favour large dipoles more than r²SCAN's do, so it probably exaggerates differences between layers. The slab's free faces can set its gap. The melt's height is fixed by an assumed volume for each oxide, which the added thickness mostly repeats.", "note": "This is one small glass. Its step scatters from glass to glass by 0.6 to 1.2 V, depending on the layer, so only the mean of many is a prediction. A state's shares are as the DFT code divides it among the atoms, and another division would give other shares.", "zero_of_the_shifts": "The blank only adds HfO₂ to HfO₂, which should shift nothing, yet its vacuum step lies 0.26 ± 0.05 V from that of the stack with no layer, for an unknown cause. So the zero of these shifts is unsure by about that much, and those from the blank were mostly more negative than the measured ones. This layer's mean shift is negative from the blank and positive from the stack with no layer, so the calculation doesn't show which way it moves a threshold.", "threshold_shift_of_all_cells_V": {"mean": -0.066, "standard_error": 0.066, "cells": 126, "mean_from_the_stack_with_no_layer": 0.199}, "r2SCAN": {"vacuum_step_hafnia_less_silica_eV": -2.52, "slab_gap_eV": 2.748, "highest_filled_state_shares": {"O": 0.95, "Si": 0.03, "Hf": 0.0, "Ti": 0.01, "Be": 0.0}, "lowest_empty_state_shares": {"O": 0.2, "Si": 0.0, "Hf": 0.04, "Ti": 0.76, "Be": 0.0}, "threshold_shift_V": 0.83, "largest_force_left_eV_per_angstrom": 0.12, "dopants": {"Be": {"effective_coordination_number": 3.24, "oxygen_bond_angstrom": 1.593, "share_of_its_oxygens_on_Si": 0.71, "share_of_its_oxygens_on_Hf": 0.14}, "Ti": {"effective_coordination_number": 4.35, "oxygen_bond_angstrom": 1.873, "share_of_its_oxygens_on_Si": 0.48, "share_of_its_oxygens_on_Hf": 0.33}}, "Si_O_Si_bridges": 40, "oxygens_on_one_Si": 17, "O_O_bonds": 0}, "structure_from_the_learned_potentials": {"cell_angstrom": [10.5, 10.5, 29.0], "elements": "O O O O O O O O O Si O O Si Si O Si Si Si O O O O O O O Si O O O O O Si O O O O O O O O O O Si Si Si O Si O O O Si O O O Si Si O O Si Si Si O Si O Si Si O O Si O Si Si O Hf O O O O O O O Hf Hf O O O Hf Hf O Hf O O O Hf Hf O Hf O O O Hf O O O O O O Hf O O O O Hf O O Hf O Hf Hf O O O O Hf O Hf O O O O O Hf O Hf Hf O Hf Hf O Hf O Hf O O O O Ti O O O O O O O Be O Ti Ti O Ti O Be O O Ti Ti", "tags": "1001000100101011101011011101100011011110001100100000001011101111101100002221211212211121211222111111121212112122211111221221121112222212212221221111111111111111111111", "positions_angstrom": [[1.376, 2.249, 12.671], [7.977, 2.748, 7.088], [0.426, 9.484, 7.671], [7.384, 7.575, 12.128], [2.584, 2.646, 5.961], [4.185, 0.449, 6.422], [9.515, 9.741, 5.484], [1.352, 5.818, 9.958], [2.039, 4.202, 7.987], [7.746, 1.691, 8.284], [0.879, 10.162, 12.27], [6.371, 1.012, 7.827], [2.261, 0.96, 9.704], [0.568, 9.525, 6.044], [4.686, 5.167, 14.708], [5.294, 4.869, 9.929], [2.926, 2.714, 16.41], [9.56, 9.828, 8.458], [5.49, 0.671, 10.382], [1.297, 8.131, 5.547], [8.918, 6.052, 10.22], [3.197, 10.146, 9.966], [8.597, 4.931, 5.847], [10.394, 7.035, 11.911], [7.486, 2.236, 9.776], [2.894, 2.721, 12.105], [0.085, 3.268, 6.459], [7.679, 0.319, 15.002], [2.988, 4.282, 12.536], [8.351, 9.051, 7.703], [9.152, 0.88, 8.288], [5.559, 10.349, 7.08], [3.958, 1.844, 12.967], [10.454, 4.312, 11.556], [2.138, 6.81, 7.722], [0.726, 0.838, 10.104], [9.613, 9.504, 10.048], [4.993, 10.24, 14.31], [5.247, 3.378, 10.665], [9.245, 4.48, 8.431], [2.243, 1.184, 8.113], [7.773, 6.522, 7.798], [10.45, 5.755, 10.866], [5.811, 7.421, 11.758], [9.147, 3.828, 6.922], [1.614, 5.299, 5.664], [3.922, 0.888, 14.29], [8.038, 7.598, 5.461], [1.598, 0.23, 5.711], [6.657, 4.666, 9.058], [1.607, 3.85, 6.469], [4.051, 5.562, 8.981], [10.165, 6.702, 6.827], [6.602, 9.758, 5.94], [6.257, 2.034, 10.829], [1.216, 6.734, 6.387], [2.343, 0.416, 14.371], [5.561, 5.981, 11.07], [4.789, 9.806, 9.856], [2.69, 1.112, 6.544], [8.108, 0.948, 16.447], [5.054, 7.396, 13.208], [10.148, 0.126, 11.201], [5.21, 8.585, 10.827], [1.039, 0.754, 13.454], [8.066, 5.465, 8.978], [2.84, 2.263, 10.549], [9.557, 1.663, 11.706], [8.619, 6.443, 6.425], [5.19, 9.317, 8.312], [2.451, 5.576, 8.735], [8.099, 9.102, 6.091], [5.494, 3.944, 21.722], [4.024, 7.444, 23.109], [2.729, 2.197, 23.484], [5.745, 0.069, 16.742], [5.171, 9.194, 23.534], [6.773, 5.758, 19.869], [9.495, 5.603, 15.835], [8.024, 3.945, 21.532], [7.145, 5.915, 15.202], [6.611, 5.694, 22.012], [1.36, 2.197, 22.009], [1.8, 2.195, 19.742], [9.177, 3.918, 17.593], [2.394, 6.792, 14.782], [1.361, 9.196, 22.007], [8.005, 4.13, 15.853], [10.422, 2.194, 23.536], [2.305, 0.205, 18.74], [4.534, 7.117, 16.492], [2.73, 9.198, 23.481], [2.728, 5.7, 23.483], [4.024, 0.444, 23.112], [7.932, 3.956, 19.297], [4.516, 7.997, 18.986], [2.598, 4.04, 19.396], [2.66, 9.341, 17.196], [7.124, 2.282, 16.638], [1.219, 4.114, 17.915], [5.803, 9.376, 18.32], [2.774, 7.446, 21.524], [1.85, 9.105, 19.857], [5.169, 5.693, 23.534], [1.782, 6.831, 17.58], [7.979, 5.697, 23.488], [9.213, 2.307, 19.557], [5.462, 1.933, 17.786], [0.244, 3.946, 21.722], [9.305, 5.7, 19.33], [0.245, 7.446, 21.721], [10.423, 9.196, 23.534], [9.275, 7.445, 23.114], [3.969, 5.528, 19.242], [0.256, 0.409, 18.683], [5.557, 6.116, 18.223], [6.724, 8.362, 15.356], [10.42, 5.73, 17.629], [4.023, 3.943, 23.112], [8.024, 0.445, 21.53], [7.011, 9.316, 19.906], [7.981, 2.197, 23.489], [8.026, 7.444, 21.53], [0.104, 2.342, 18.009], [1.515, 5.706, 19.932], [6.612, 2.196, 22.014], [6.457, 2.485, 19.481], [4.416, 0.5, 18.823], [10.147, 1.029, 14.152], [2.774, 0.446, 21.526], [5.496, 0.446, 21.722], [9.277, 0.444, 23.113], [0.246, 0.445, 21.718], [1.36, 5.697, 22.008], [2.688, 7.347, 19.452], [5.171, 2.194, 23.539], [6.612, 9.195, 22.012], [8.947, 0.174, 19.619], [5.498, 7.444, 21.721], [9.274, 3.945, 23.116], [7.98, 9.198, 23.487], [8.352, 7.495, 19.411], [2.772, 3.946, 21.528], [10.422, 5.696, 23.537], [9.57, 1.58, 16.529], [9.274, 7.983, 14.395], [2.76, 7.738, 16.315], [2.336, 3.832, 15.419], [6.915, 1.804, 12.295], [9.618, 8.879, 19.877], [6.889, 7.626, 17.914], [8.91, 9.941, 12.308], [6.654, 4.568, 17.571], [7.95, 0.032, 17.831], [6.226, 9.993, 15.227], [9.376, 7.544, 17.42], [8.411, 7.355, 15.776], [5.596, 6.911, 14.844], [1.911, 1.648, 17.084], [8.42, 1.409, 13.365], [3.835, 3.243, 17.734], [0.049, 2.868, 11.822], [8.316, 3.028, 14.27], [4.126, 1.885, 15.656], [9.058, 8.135, 12.539], [3.024, 5.089, 14.224]]}, "structure_after_r2SCAN": {"cell_angstrom": [10.5, 10.5, 29.0], "elements": "O O O O O O O O O Si O O Si Si O Si Si Si O O O O O O O Si O O O O O Si O O O O O O O O O O Si Si Si O Si O O O Si O O O Si Si O O Si Si Si O Si O Si Si O O Si O Si Si O Hf O O O O O O O Hf Hf O O O Hf Hf O Hf O O O Hf Hf O Hf O O O Hf O O O O O O Hf O O O O Hf O O Hf O Hf Hf O O O O Hf O Hf O O O O O Hf O Hf Hf O Hf Hf O Hf O Hf O O O O Ti O O O O O O O Be O Ti Ti O Ti O Be O O Ti Ti", "tags": "1001000100101011101011011101100011011110001100100000001011101111101100002221211212211121211222111111121212112122211111221221121112222212212221221111111111111111111111", "positions_angstrom": [[1.292, 2.187, 12.599], [7.977, 2.748, 7.088], [0.426, 9.484, 7.671], [7.273, 7.535, 12.178], [2.584, 2.646, 5.961], [4.185, 0.449, 6.422], [9.515, 9.741, 5.484], [1.342, 5.802, 9.963], [2.039, 4.202, 7.987], [7.746, 1.691, 8.284], [0.82, 10.078, 12.249], [6.371, 1.012, 7.827], [2.224, 0.896, 9.68], [0.568, 9.525, 6.044], [4.482, 5.037, 14.617], [5.282, 4.849, 9.903], [2.711, 2.564, 16.286], [9.56, 9.828, 8.458], [5.438, 0.656, 10.341], [1.297, 8.131, 5.547], [8.902, 6.062, 10.226], [3.159, 10.088, 9.958], [8.597, 4.931, 5.847], [10.368, 6.964, 11.947], [7.462, 2.234, 9.769], [2.797, 2.686, 12.033], [0.085, 3.268, 6.459], [7.526, 0.161, 14.857], [2.847, 4.26, 12.399], [8.351, 9.051, 7.703], [9.152, 0.88, 8.288], [5.559, 10.349, 7.08], [3.885, 1.876, 12.924], [10.39, 4.249, 11.499], [2.138, 6.81, 7.722], [0.696, 0.755, 10.091], [9.565, 9.443, 10.033], [4.903, 10.191, 14.107], [5.212, 3.353, 10.622], [9.245, 4.48, 8.431], [2.243, 1.184, 8.113], [7.773, 6.522, 7.798], [10.433, 5.716, 10.855], [5.72, 7.383, 11.736], [9.147, 3.828, 6.922], [1.614, 5.299, 5.664], [3.839, 0.836, 14.173], [8.038, 7.598, 5.461], [1.598, 0.23, 5.711], [6.657, 4.666, 9.058], [1.607, 3.85, 6.469], [4.051, 5.562, 8.981], [10.165, 6.702, 6.827], [6.602, 9.758, 5.94], [6.209, 2.011, 10.779], [1.216, 6.734, 6.387], [2.272, 0.374, 14.289], [5.537, 5.936, 11.064], [4.752, 9.782, 9.836], [2.69, 1.112, 6.544], [7.9, 0.755, 16.325], [4.859, 7.326, 13.132], [10.108, 0.039, 11.173], [5.174, 8.56, 10.804], [0.962, 0.703, 13.396], [8.066, 5.465, 8.978], [2.797, 2.209, 10.499], [9.483, 1.569, 11.644], [8.619, 6.443, 6.425], [5.19, 9.317, 8.312], [2.451, 5.576, 8.735], [8.099, 9.102, 6.091], [5.189, 3.721, 21.554], [3.719, 7.222, 22.941], [2.423, 1.975, 23.316], [5.539, -0.085, 16.569], [4.866, 8.971, 23.367], [6.481, 5.542, 19.717], [9.266, 5.452, 15.768], [7.718, 3.723, 21.364], [6.938, 5.781, 15.103], [6.305, 5.471, 21.845], [1.055, 1.974, 21.841], [1.522, 2.003, 19.592], [8.946, 3.722, 17.475], [2.184, 6.677, 14.61], [1.056, 8.973, 21.839], [7.78, 3.984, 15.746], [10.117, 1.971, 23.368], [2.06, -0.008, 18.582], [4.294, 6.962, 16.372], [2.424, 8.976, 23.314], [2.422, 5.478, 23.315], [3.719, 0.221, 22.944], [7.666, 3.735, 19.146], [4.262, 7.797, 18.821], [2.342, 3.842, 19.24], [2.42, 9.171, 17.022], [6.938, 2.096, 16.536], [0.986, 3.921, 17.752], [5.556, 9.154, 18.102], [2.469, 7.223, 21.357], [1.599, 8.887, 19.689], [4.864, 5.471, 23.366], [1.542, 6.647, 17.423], [7.673, 5.474, 23.32], [8.966, 2.102, 19.423], [5.221, 1.738, 17.612], [-0.061, 3.724, 21.555], [9.012, 5.489, 19.224], [-0.06, 7.224, 21.554], [10.117, 8.973, 23.367], [8.97, 7.223, 22.947], [3.702, 5.34, 19.125], [0.017, 0.201, 18.55], [5.29, 5.898, 18.08], [6.498, 8.232, 15.276], [10.18, 5.538, 17.558], [3.718, 3.721, 22.945], [7.719, 0.223, 21.362], [6.703, 9.093, 19.733], [7.675, 1.975, 23.321], [7.72, 7.222, 21.362], [-0.121, 2.146, 17.882], [1.222, 5.501, 19.755], [6.306, 1.973, 21.846], [6.205, 2.258, 19.357], [4.176, 0.293, 18.635], [10.075, 0.972, 14.099], [2.469, 0.224, 21.358], [5.191, 0.223, 21.554], [8.972, 0.222, 22.945], [-0.06, 0.223, 21.55], [1.054, 5.475, 21.841], [2.443, 7.135, 19.296], [4.866, 1.972, 23.371], [6.307, 8.973, 21.844], [8.692, -0.017, 19.461], [5.193, 7.222, 21.553], [8.969, 3.722, 22.948], [7.674, 8.976, 23.319], [8.082, 7.3, 19.27], [2.466, 3.723, 21.36], [10.116, 5.473, 23.369], [9.364, 1.355, 16.435], [9.102, 7.872, 14.388], [2.52, 7.564, 16.168], [2.149, 3.673, 15.272], [6.843, 1.722, 12.246], [9.326, 8.695, 19.791], [6.651, 7.383, 17.746], [8.858, 9.84, 12.298], [6.383, 4.345, 17.433], [7.719, -0.211, 17.676], [6.073, 9.856, 15.057], [9.161, 7.37, 17.367], [8.195, 7.205, 15.719], [5.394, 6.775, 14.742], [1.706, 1.477, 16.94], [8.338, 1.289, 13.287], [3.596, 3.089, 17.622], [-0.042, 2.796, 11.756], [8.202, 2.893, 14.21], [3.993, 1.783, 15.586], [8.981, 8.037, 12.522], [2.826, 4.978, 14.108]]}, "run_times": ["melt and quench of 2 cells with the learned potential PET-MAD, 64 runs (166 atoms): 2,324 to 5,666 s each on 4 vCPUs (AMD EPYC, Intel Xeon).", "r²SCAN relaxation, 128 runs (166 atoms): 115 to 806 s each on 16 vCPUs (AMD EPYC, Intel Xeon).", "HSE06 single point, 4 runs (166 atoms): 637 to 804 s each on 16 vCPUs (AMD EPYC, Intel Xeon)."]}